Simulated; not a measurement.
{"film": "amorphous In–Ga–Zn oxide (In:Ga:Zn = 3:2:1)", "defect": "an oxygen vacancy", "method": "Plane-wave PAW DFT in VASP 6.6.1, with the potentials In_d, Ga_d_GW, Zn, O and H, at 450 eV, in a periodic amorphous cell of about 72 metal atoms, made self-consistent at the one k-point (¼, ¼, ¼). Each run begins with a rough one in PBEsol, which in a charged cell gives a BRMIX warning, as it starts from neutral atoms. Every run is a single point at a structure that r²SCAN relaxed in our DFT code, in a cell that a learned potential had quenched. A defect's structure is a minimum from a search about one site. It needn't be the lowest there, nor its charge the stable one. The cell has one defect for about 100 O, and a uniform background cancels any charge. Its O are matched to the perfect film's by the least movement, which also names any vacant site, and a distance from the defect is from the nearest of that site and its H. r²SCAN and LAK are meta-GGAs, and HSE06 is a screened hybrid. A quadrupole coupling, as NMR sees it, is C_Q = eQV_zz/h, where V_zz is the largest principal value in size of the electric field gradient at the nucleus, with the atoms at rest and no spin. η is that tensor's asymmetry, from 0 to 1, and near 1 the sign of C_Q means little. Q is 2.85783 for ²H, −25.58 for ¹⁷O, 772 for ¹¹⁵In, 107 for ⁷¹Ga and 122 for ⁶⁷Zn, in mb (Pyykkö, Mol. Phys. 116, 1328, 2018), the last good to 8%. The cores are frozen, so their polarisation is left out. The atoms described are any H, any hydroxyl's O, the nearest metal to any H on metal and, where electrons are trapped, the nearby metal or pair of metals whose spheres gain most s electrons in r²SCAN. Beside an H, those must also match the metals that hold the electrons in our DFT code. If that leaves no O or no metal, the most changed one is added, which is that within 4 Å whose 1s level the defect moves most, up or down. In, Ga and Zn count as bonded to O within 2.65, 2.35 and 2.5 Å, and to H within 2.45, 2.2 and 2.25, and H to O within 1.3.", "film's_making": "The film is modelled by 8 cubic, periodic and stoichiometric cells of 174 atoms, with no surface and no hydrogen of their own. A learned potential cooled each from a melt, at 10 K/ps from 1,900 to 700 K, at no pressure. r²SCAN relaxed the cells to zero pressure, though a cube keeps a shear stress of about 1 GPa, and aged them: it put a vacancy (neutral, and +2) or a proton at each O, or a hydride beside each metal atom, relaxed, undid that and relaxed again, and kept any form that was over 0.04 eV lower with no O–O or metal–metal bond. A wider search can still find lower ones. A sputtered or ALD film isn't made so, and its structure may differ.", "known_errors": "Against PySCF's r²SCAN with all electrons in 11 small molecules, the gradients at In, Ga and Zn were on average 10 to 12% too small with the usual potentials, and 2 to 4% with semicore ones, which free the next s and p shells. With either they were about 4% too small at O, and 3% too large at H. In four cells of amorphous InGaZnO₄, semicore potentials raised In's by 10%, Ga's by 9% and Zn's by 4%. No value here is corrected for that. In five defects' cells with the usual potentials, a cutoff of 600 eV or four k-points moved an element's in r²SCAN by under 1% on average. No larger cell was tried, and no second code has repeated a film.", "lab_check": "Against seven measured couplings of Zn, Ga and O in crystalline oxides and hydroxides, r²SCAN's median miss was 20%, which misses our bar of 15%, LAK's 20% and HSE06's 18%. r²SCAN's were 20 to 26% too small at three Ga, 43% at the one Zn, and up to 17% too large at three O. With semicore potentials, which we tried afterwards, its median miss was 18%. We found none at In or H, or in a film.", "series": "Quadrupole couplings: oxygen vacancies in amorphous In–Ga–Zn oxide (In:Ga:Zn = 3:2:1)", "cell": {"name": "cell 6, site 85", "atoms_with_no_defect": "In36 Ga24 Zn12 O102", "side_Å": 13.09, "film's_density_g/cm³": 6.15}, "charge": "+2", "metals_about_the_vacant_site_in_the_perfect_film": "In2Ga", "atoms_within_4_Å_of_the_defect_or_described_below,_by_their_numbers_in_this_cell,_xyz_in_Å": "the vacant site: 0.00 0.00 0.00; O 152: 1.19 0.10 -1.49; Ga 48: 1.04 0.81 1.93; O 154: 0.31 2.26 1.09; In 24: 0.61 2.05 -1.38; O 100: -1.42 -1.13 -1.80; In 4: -1.93 -1.71 0.25; O 160: 2.41 -0.13 1.13; O 123: -1.52 2.03 -1.16; Zn 68: 0.43 -1.41 -2.45; In 9: 2.87 -0.86 -0.82; O 82: 0.21 -0.26 3.11; O 158: -2.99 -0.19 1.18; O 88: -0.62 -3.22 0.67; O 157: 1.48 -2.73 -1.26; In 25: -2.32 0.72 -2.54; Zn 66: -1.33 3.24 1.43; O 139: 2.29 3.03 -0.55", "nuclei": [{"nucleus": "¹⁷O of atom 154", "is": "the most changed O within 4 Å", "neighbours_(and_how_many_O_each_metal_has)": "Ga at 1.83 Å (4 O), Zn at 1.94 Å (4 O), In at 2.35 Å (6 O), In at 2.50 Å (6 O)", "from_the_defect_Å": 2.53, "in_the_perfect_film": "Ga at 1.85 Å (4 O), Zn at 1.89 Å (4 O), In at 2.17 Å (6 O)", "moved_from_there_Å": 0.43, "in_the_perfect_film_in_r²SCAN": {"C_Q_MHz": 4.85, "η": 0.57}, "C_Q_MHz": {"r²SCAN": -3.52, "LAK": -3.31, "HSE06": -3.61}, "η": {"r²SCAN": 0.38, "LAK": 0.4, "HSE06": 0.37}}, {"nucleus": "⁷¹Ga of atom 48", "is": "the most changed metal within 4 Å", "neighbours": "O at 1.80, 1.83, 1.84 and 1.99 Å; nearest metal In at 2.89 Å", "from_the_defect_Å": 2.34, "in_the_perfect_film": "O at 1.81, 1.82, 1.85 and 1.86 Å; nearest metal In at 3.16 Å", "moved_from_there_Å": 0.53, "in_the_perfect_film_in_r²SCAN": {"C_Q_MHz": 14.0, "η": 0.82}, "C_Q_MHz": {"r²SCAN": 29.6, "LAK": 29.8, "HSE06": 30.9}, "η": {"r²SCAN": 0.36, "LAK": 0.35, "HSE06": 0.36}}], "other_atoms_within_4_Å": {"columns": "the atom (and its neighbours), its distance from the defect in Å, C_Q in MHz in the perfect film in r²SCAN, the same here in r²SCAN, LAK and HSE06, and η here in r²SCAN", "rows": ["O 152 (In2Zn, was In2Zn2) 1.91 -1.85 -4.96 -4.57 -5.27 0.98", "In 24 (6 O, was 5 O) 2.54 -170 287 285 302 0.14", "O 100 (In2GaZn) 2.56 1.79 -1.65 -1.62 -1.72 0.44", "In 4 (5 O) 2.59 163 -243 -239 -260 0.91", "O 160 (In2Ga) 2.67 4.90 5.16 4.64 5.48 0.29", "O 123 (In2Zn, was In3Zn) 2.79 3.32 2.97 2.71 3.17 0.39", "Zn 68 (4 O) 2.87 14.2 -9.2 -9.4 -9.5 0.93", "In 9 (6 O) 3.11 -287 -357 -357 -378 0.53", "O 82 (InGa2) 3.13 4.65 3.94 3.65 4.11 0.80", "O 158 (In2Ga, was In3Ga) 3.22 3.00 4.55 4.19 4.78 0.44", "O 88 (In2Ga) 3.35 5.97 5.69 5.17 5.98 0.69", "O 157 (InGaZn2) 3.36 -3.08 -3.04 -2.83 -3.19 0.59", "In 25 (5 O, was 6 O) 3.51 178 211 208 223 0.93", "Zn 66 (4 O) 3.78 -21.5 -20.3 -20.5 -21.1 0.92", "O 139 (In2Ga) 3.84 5.15 4.81 4.46 5.06 0.14"]}, "run_times": ["r²SCAN ground state, with core levels and field gradients, in VASP, 2 runs (173 to 174 atoms): 574 to 646 s each on 16 vCPUs (AMD EPYC, Intel Xeon).", "LAK ground state, with core levels and field gradients, in VASP (173 atoms): 1,247 s on 16 vCPUs (AMD EPYC).", "HSE06 ground state, with core levels and field gradients, in VASP (173 atoms): 4,532 s on 16 vCPUs (AMD EPYC)."]}